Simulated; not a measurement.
{"formula": "ScAu4", "space_group": "I4/m", "property": "relaxed structure and formation energy", "method": {"name": "r²SCAN", "program": "our DFT code", "known_error": "On alloys and other crystals with few anions or none in our tests, it missed measured formation enthalpies by 0.05 eV per atom and volumes by 1.5% on average."}, "notes": ["A learned potential took the relaxation's first steps, and DFT finished it. No distortion of lower symmetry was looked for, except any that an order of spins or orbitals brings, so the crystal may be unstable against one.", "The values with spin–orbit coupling rest on a further run, with no atom moved. All the others leave it out. In our tests on six compounds, our DFT code and VASP differed by 0.01 eV per atom on average in the coupling's effect on the formation energy.", "The hull is built from a list of measured and predicted phases of these elements, in the same method. Most of those were relaxed by a learned potential and then loosely by DFT, which in a few left the potential's cell as it was.", "In our tests the cohesive energies of 22 transition metals missed by 0.4 eV per atom on average, and a compound carries its elements' errors in proportion.", "The states at the Fermi level are averaged over about 0.1 eV.", "The formation energy is relative to hcp Sc (ferromagnetic in r²SCAN, unlike the real metal; the moments lower it by about 40 meV per atom) and fcc Au.", "Our list of phases has no other structure of this formula, so none was compared."], "structure": {"cell": {"a": 6.61, "c": 4.053}, "sites": [["Sc", "2a", 0, 0, 0], ["Au", "8h", 0.2031, 0.3977, 0]], "relaxed_in": "r²SCAN", "before_relaxation": {"source": "a calculated one from the Materials Project", "space_group": "I4/m", "cell": {"a": 6.609, "c": 4.066}, "sites": [["Sc", "2a", 0, 0, 0], ["Au", "8h", 0.2028, 0.3976, 0]]}}, "values": {"formation_energy_eV_per_atom": -0.583, "energy_above_hull_meV_per_atom": 0, "cohesive_energy_eV_per_atom": 4.13, "band_gap_eV": 0.0, "states_at_fermi_level_per_eV_per_atom": 0.29, "unenhanced_sommerfeld_coefficient_mJ_per_K2_per_mol_of_atoms": 0.68, "density_g_per_cm3": 15.62, "volume_Å3_per_atom": 17.71, "magnetic_order": "none", "formation_energy_with_spin_orbit_eV_per_atom": -0.597, "band_gap_with_spin_orbit_eV": 0.0, "states_at_fermi_level_with_spin_orbit_per_eV_per_atom": 0.28, "dimensions_of_bonding": 3, "is_polar": false, "nearest_neighbours_Å": {"Au–Au": 2.88, "Sc–Au": 2.9}, "neighbours": {"Sc": "12 Au (8 at 2.90 and 4 at 2.95 Å) [cuboctahedron]", "Au": "9 Au (2 at 2.88, 6 at 2.94 and 1 at 3.01 Å) and 3 Sc (2 at 2.90 and 1 at 2.95 Å) [cuboctahedron]"}, "lowest_mixture_of_other_formulas": [{"formula": "ScAu3", "space_group": "Pmmn", "share_of_atoms": 0.8, "formation_energy_eV_per_atom": -0.682, "structure_is_by_analogy": true}, {"formula": "Au", "share_of_atoms": 0.2}], "energy_above_that_mixture_meV_per_atom": -37}, "measured": ["Measured: formation enthalpy -286.5 kJ/mol (high-temperature direct synthesis calorimetry)."], "notes_on_the_results": {"notes": ["The relaxed crystal is itself among the listed phases, one from the Materials Project, and the Materials Project or the COD lists a sample in its space group.", "No lower state came from starting with parallel spins."]}, "run_times": {"relaxation_and_ground_state": ["Our DFT code, r²SCAN single point, 5 runs (5 atoms): from 3 s (360 k-points, light settings) to 29 s (96 k-points, spin-polarised) on 4 vCPUs, summing to 91 s.", "Our DFT code, r²SCAN relaxation (5 atoms, 384 k-points, 6 steps): 78 s on 4 vCPUs (Intel Xeon Platinum 8259CL).", "Our DFT code, r²SCAN single point with band energies (5 atoms, 500 k-points, bands at 366 k-points): 37 s on 4 vCPUs (Intel Xeon 6975P-C).", "Our DFT code, r²SCAN single point with density of states (5 atoms, 7×7×7 k-mesh, 14×14×14 k-mesh for the density of states): 12 s on 4 vCPUs (Intel Xeon 6975P-C).", "Our DFT code, r²SCAN+SOC single point with density of states (5 atoms, 7×7×7 k-mesh, 14×14×14 k-mesh for the density of states): 7 s on one H100 GPU.", "Together these used 15 vCPU-minutes and 7 s of an H100."]}}